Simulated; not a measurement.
{"formula": "Na2Ca2NpO6", "space_group": "C2/m", "property": "refractive index and optical absorption", "method": {"name": "r²SCAN by independent particles, moved to HSE06's gap, without excitons, local fields, phonons or spin–orbit coupling", "program": "dft", "known_error": "We have no test on magnets, and in our tests on 54 other crystals with direct gaps over 1.2 eV, it missed the refractive index measured below the gap by 3% on average."}, "notes": ["In a magnet one shift for all transitions is crude, and those within an ion's own shell, which colour many such crystals, are missing. With Np, spin–orbit coupling could lower the edge by anything from almost nothing to about 1.2 eV, and no value from this spectrum is corrected for that. If p, d or f levels of Np form a band edge, spin–orbit coupling mixes them, which can brighten a weak or forbidden transition, though not one that parity forbids, and can shrink the spread between polarisations. r²SCAN misplaces the f levels of Np, so the transitions from or to them are unreliable.", "Spin–orbit coupling, which is left out, splits a partly filled f shell, and may change the gap and this spectrum markedly.", "The onsets share the error of HSE06's gap. We have no test on such magnets, and in our tests on four magnetic dioxides of actinides HSE06 missed the measured gap by 0.3 eV on average.", "Coordinates of k are in the reciprocal axes of the conventional cell.", "The remaining notes are on the crystal's structure and ground state.", "A partly filled 5f shell has several states in r²SCAN, and a calculation can end in one that is up to 0.1 eV per atom above the lowest, with another gap and another ranking of the magnetic orders.", "The ground state's moments on neptunium are the spins alone, without the orbital moments that spin–orbit coupling brings. The real moments on neptunium, and their order, may be quite different, or they may vanish.", "r²SCAN puts the filled 5f levels of neptunium too high and the empty ones too low, so the real gap may be much wider than r²SCAN's, as it was by 1.5 to 2 eV in our tests of three dioxides.", "With spin–orbit coupling a gap in r²SCAN is usually too narrow, so it needn't be nearer the real one than the gap without.", "r²SCAN can choose the wrong magnetic order, or give one to a crystal that really has none."], "caution": "The crystal's structure or ground state is in some doubt; see the notes after the results.", "values": {"refractive_index_at_long_wavelengths": 1.8, "electronic_permittivity": 3.25, "refractive_index_at_589_nm": 1.83, "refractive_index_at_589_nm_by_polarisation": {"perpendicular to the ab plane": 1.76, "along a": 1.85, "along b": 1.89}, "birefringence_at_long_wavelengths": 0.122, "birefringence_at_589_nm": 0.132, "abbe_number": 35, "onset_of_direct_absorption_at_1_per_μm_eV": 5.25, "onset_above_band_gap_eV": 1.05, "onset_of_direct_absorption_at_10_per_μm_eV": 5.4, "direct_absorption_at_589_nm_per_μm": 0, "efficiency_of_an_ideal_solar_cell_0.5_μm_thick_by_direct_absorption_percent": 0.0}, "structure": {"cell": {"a": 5.977, "b": 10.048, "c": 5.806, "beta": 109.86}, "sites": [["Na", "4g", 0, 0.1703, 0], ["Ca", "4h", 0, 0.3375, 0.5], ["Np", "2c", 0, 0, 0.5], ["O", "4i", 0.2196, 0, 0.2962], ["O", "8j", 0.21, 0.1552, 0.7032]], "relaxed_in": "r²SCAN", "starting_structure": "a calculated one from the Alexandria database"}, "ground_state": {"method": "r²SCAN", "program": "dft", "energy_above_hull_meV_per_atom": 57, "magnetic_order": "ferromagnetic", "kind_of_order_is_decided_in_this_method": false}, "notes_on_the_results": {"notes": ["Every transition is moved up by 2.08 eV, which makes the least direct gap 4.29 eV, as in HSE06. The band gap in HSE06 is 4.20 eV, and without a phonon or the flip of a spin nothing is absorbed between the two.", "The transition across r²SCAN's least direct gap, at the zone-boundary point k = (0, 1, 0), is forbidden or nearly so: its Kane energy 2|p|²/m is under 0.01 eV. The first transition at that point whose mean Kane energy is 1 eV or more lies 2.70 eV higher.", "Direct absorption that is under 1 per μm, but can still matter in a thick piece, begins at the least direct gap of 4.29 eV.", "Some polarisation reaches 1 per μm at 5.00 eV, and at 5.30 eV all of them do, a spread of 0.30 eV. The first polarisation lies at 3° from a and the last at 20° from c, 53° apart. In between, the strongest absorption falls back to 0.08 per μm, at 5.14 eV.", "Up to 11 eV, the mean ε₂, smoothed by 0.1 eV, has peaks of 3.0 at 6.1 eV, 3.2 at 7.3 eV and 4.1 at 8.0 eV.", "The remaining notes are on the crystal's structure and ground state.", "The magnetic order is undecided, since the lowest states are too close to rank with confidence."]}, "run_times": {"this_property": ["HSE06 single point with band energies, 2 runs (11 atoms, 36 k-points, bands at 4 k-points, spin-polarised): 47 to 53 s each on 16 vCPUs (AMD EPYC).", "PBEsol+U single point, 2 runs (11 atoms, 3×3×3 k-mesh, spin-polarised): 12 to 20 s each on 4 vCPUs (Intel Xeon).", "PBEsol+U search for the lowest filling of the orbitals (11 atoms, 3×3×3 k-mesh, spin-polarised, light settings): 1.8 min on 4 vCPUs (Intel Xeon).", "r²SCAN single point with independent-particle optics, 2 runs (11 atoms, 294 k-points, spin-polarised): 16 s (1 k-point for the optics, 39 empty bands) and 1.7 min (57 empty bands, k·p interpolation between the k-points) on 16 vCPUs (AMD EPYC).", "Together these used 67 vCPU-minutes."]}}